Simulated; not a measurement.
{"formula": "TlNiRhCl6", "space_group": "P312", "property": "band gap", "method": {"name": "HSE06, without phonons or spin–orbit coupling, but for the values that name the coupling", "program": "dft", "known_error": "In our tests on 44 magnetic insulators of 3d metals, HSE06 missed the measured gap, mostly an edge of absorption, by 0.7 eV on average, and was usually too wide."}, "notes": ["Whether the gap is direct is judged in the zone of the magnetic cell, which is twice as large as the crystal's primitive cell and folds its bands.", "Excitations within a partly filled d shell can absorb light far below this gap.", "That is with the moments along c, and is only an estimate, since a magnet's band edges may be other states in the two methods.", "The remaining notes are on the crystal's structure and ground state.", "r²SCAN+U+rVV10 can choose the wrong magnetic order, or give one to a crystal that really has none."], "caution": "The crystal's structure or ground state is in some doubt; see the notes after the results.", "values": {"band_gap_eV": 3.12, "gap_type": "indirect", "least_direct_gap_eV": 3.27, "band_gap_with_spin_orbit_eV": 3.03, "sizes_of_the_largest_moments_within_atomic_spheres_μB": {"Ni": 1.69}}, "structure": {"cell": {"a": 6.12, "c": 7.11}, "sites": [["Tl", "1a", 0, 0, 0], ["Ni", "1d", "1/3", "2/3", 0.5], ["Rh", "1f", "2/3", "1/3", 0.5], ["Cl", "6l", 0.3647, 0.0073, 0.6882]], "relaxed_in": "r²SCAN+U+rVV10 (U = 2.4 eV on Ni)", "starting_structure": "a calculated one from the Alexandria database"}, "ground_state": {"method": "r²SCAN+U+rVV10", "program": "dft", "energy_above_hull_meV_per_atom": 44, "band_gap_eV": 1.95, "band_gap_with_spin_orbit_eV": 1.86, "magnetic_order": "antiferromagnetic", "kind_of_order_is_decided_in_this_method": false}, "notes_on_the_results": {"notes": ["The gap with spin–orbit coupling is HSE06's, less the 0.09 eV that the coupling takes from the gap in r²SCAN+U+rVV10 on this structure.", "The remaining notes are on the crystal's structure and ground state.", "The magnetic order is undecided, since the lowest states are too close to rank with confidence."]}, "run_times": {"this_property": ["HSE06 single point with band energies (18 atoms, 24 k-points, bands at 9 k-points, spin-polarised): 2.5 min on 16 vCPUs (AMD EPYC)."]}}